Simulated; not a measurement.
{"formula": "Co5Si3", "space_group": "P6_3/mcm", "property": "optical response and colour of a metal", "method": {"name": "r²SCAN", "program": "dft", "known_error": "In our tests on 21 metals, its reflectance near 633 nm missed the measured one by 4 percentage points in the median, but by 19 to 28 in copper, TiN and AuAl₂, and in an earlier test by 38 in VN."}, "notes": ["The spectrum is that of independent particles, without local fields or spin–orbit coupling. The free electrons' damping isn't calculated, but taken as 0.1 eV. The transitions between bands are smeared by 0.1 eV, and their lifetimes, which would smooth peaks and dips, are left out.", "A reflectance is a flat surface's at normal incidence, and the colour is that of its mirror reflection in daylight. They and ε are means over polarisations. The film is free-standing and has that mean ε, and the sunlight is AM1.5G. The sphere is far smaller than the wavelength, and a value for a range is a mean over photon energy.", "These are the figures of the magnetic order that is given, and can change much with that order. The plasma energy and colour can be far off if the moments are false.", "The lowest plasmon is taken as the first energy at which ε₁ rises through zero with an ε₂ under 2, or under 5 if that zero is sharp. The strongest peak of energy loss can lie far higher. Over 8 eV ε₁ often grazes zero, so the plasmon can be many eV wide, and another zero could have counted. Its energy hasn't been tested against measurement.", "The remaining notes are on the crystal's structure and ground state.", "r²SCAN puts the magnetic metals Cr, Fe and Co too low in energy beside many of their compounds, so one that has been made can seem unstable, most of all where that element is among its competing phases.", "r²SCAN can give a metal moments that are too large, or that the real one lacks, and can choose the wrong order."], "caution": "The crystal's structure or ground state is in some doubt; see the notes after the results.", "structure": {"cell": {"a": 6.606, "c": 4.627}, "sites": [["Co", "4d", "1/3", "2/3", 0], ["Co", "6g", 0.2548, 0, 0.25], ["Si", "6g", 0.6092, 0, 0.25]], "relaxed_in": "r²SCAN", "starting_structure": "a calculated one from the Alexandria database"}, "values": {"unscreened_plasma_energy_of_free_electrons_eV": 3.15, "least_unscreened_plasma_energy_over_polarisations_eV": 2.42, "polarisation_of_plasmon_and_onset": "along c", "lowest_plasmon_eV": 20.32, "interband_onset_eV": null, "reflectance_percent": {"450 nm": 42, "550 nm": 47, "633 nm": 49, "650 nm": 49}, "permittivity_at_633_nm": {"ε1": 4.6, "ε2": 19}, "interband_ε2": {"0.5 eV": 41, "0.75 eV": 22, "1 eV": 18, "1.25 eV": 20, "1.5 eV": 21, "2 eV": 19, "3 eV": 11, "5 eV": 7.8}, "colour_CIELAB": {"L*": 74, "a*": 1, "b*": 5, "C*": 5}, "sunlight_absorbed_by_an_opaque_piece_percent": 51, "daylight_through_a_10_nm_film_percent": 27, "width_of_hyperbolic_range_eV": 0.0, "absorption_of_a_small_sphere_in_water_um2_per_um3": {"400 to 700 nm": 15, "700 to 1350 nm": 5.9}, "mean_interband_ε2_from_800_to_2500_nm": 23}, "ground_state": {"method": "r²SCAN", "program": "dft", "energy_above_hull_meV_per_atom": 47, "magnetic_order": "ferromagnetic"}, "notes_on_the_results": {"notes": ["The DFT code found the electrons' ground state again for the spectrum, with its own PAW datasets, at the structure that an earlier build had relaxed. The spectrum's ε₁ includes, at each photon energy, the part from the empty bands above those that are summed, and from the atoms' cores where their datasets allow that.", "The free electrons' plasma energy is 3.15 eV (2.4 across c and 4.2 along c). The plasmon is given for light polarised along c, where the crystal conducts best. That polarisation's ε₁ first rises through zero at 1.03 eV, but with an ε₂ of 8.8 that is too damped to count as a plasmon. The lowest zero that is sharp, or has little loss, is the plasmon at 20.32 eV.", "For light polarised along c, the ε₂ of the transitions between bands is already over 1 at 0.3 eV, the lowest energy that is looked at, so no onset is given. A clear window, in which it stays under 1 just above the plasmon, is looked for only where the plasmon lies under 5 eV.", "At 633 nm, depending on the polarisation, it reflects 52% across c and 44% along c, a contrast of 8 points.", "The absorption of a small sphere of it in water has no strong, clear peak between 0.5 and 5 eV, but rises to 39 μm² per μm³ by 5 eV. The sphere's plasmon needs ε₁ near −3.5 and a small ε₂.", "From 0.80 eV to 1.02 eV, ε₁ is negative for one polarisation and positive for another. But to count as hyperbolic it has to be larger in size than ε₂ in both, and no such range is 0.05 eV wide. Within that stretch it comes nearest at 0.97 eV, where ε is 8.9 + 24i across c and −3.7 + 9.9i along c.", "The remaining notes are on the crystal's structure and ground state.", "Another structure of this formula, one built by analogy in space group Pbam, lies 41 meV per atom below the crystal."]}, "run_times": {"this_property": ["r²SCAN single point with independent-particle optics (16 atoms, 704 k-points, 108 empty bands, k·p interpolation between the k-points, spin-polarised): 4.4 min on 16 vCPUs (Intel Xeon)."]}}